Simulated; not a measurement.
{"formula": "Ca3Cu2Zn2Sb4", "space_group": "P-3m1", "property": "relaxed structure and formation energy", "method": {"name": "r²SCAN", "program": "dft", "known_error": "On compounds other than oxides and halides in our tests, it missed measured formation enthalpies by 0.06 eV per atom and volumes by 1.6% on average. Its competing phases and elements may have used any of our builds. Put on one zero, their energies agreed within 0.13 meV per atom in nine of ten, but about one magnetic run in fifty ended in another state."}, "notes": ["A learned potential took the relaxation's first steps, and DFT finished it. No distortion of lower symmetry was looked for, except any that an order of spins or orbitals brings, so the crystal may be unstable against one.", "The values with spin–orbit coupling rest on a further run, with no atom moved. All the others leave it out.", "The hull is built from a list of measured and predicted phases of these elements, in the same method. Most of those were relaxed by a learned potential and then loosely by DFT, which in a few left the potential's cell as it was.", "In our tests the cohesive energies of 22 transition metals missed by 0.4 eV per atom on average, and a compound carries its elements' errors in proportion.", "A label such as Ca1 counts that element's sites, in the structure's order.", "Our list of phases has no other structure of this formula, so none was compared."], "caution": "Some of these results are doubtful; see the notes after them.", "values": {"formation_energy_eV_per_atom": -0.692, "energy_above_hull_meV_per_atom": 0, "cohesive_energy_eV_per_atom": 3.16, "band_gap_eV": 0.0, "states_at_fermi_level_per_eV_per_atom": 0.014, "unenhanced_sommerfeld_coefficient_mJ_per_K2_per_mol_of_atoms": 0.03, "density_g_per_cm3": 5.37, "volume_Å3_per_atom": 24.31, "magnetic_order": "none", "formation_energy_with_spin_orbit_eV_per_atom": -0.69, "band_gap_with_spin_orbit_eV": 0.0, "states_at_fermi_level_with_spin_orbit_per_eV_per_atom": 0.012, "dimensions_of_bonding": 3, "is_polar": false, "nearest_neighbours_Å": {"Cu–Sb": 2.56, "Zn–Sb": 2.68, "Ca–Sb": 3.21}, "neighbours": {"Ca1": "6 Sb at 3.28 Å and 6 Cu at 3.32 Å", "Ca2": "6 Sb (3 at 3.21 and 3 at 3.29 Å), 3 Cu at 3.26 Å and 3 Zn at 3.74 Å", "Cu": "3 Sb at 2.56 Å and 6 Ca (3 at 3.26 and 3 at 3.32 Å)", "Zn": "4 Sb (3 at 2.68 and 1 at 2.79 Å), 3 Zn at 3.24 Å and 3 Ca at 3.74 Å", "Sb1": "4 Zn (3 at 2.68 and 1 at 2.79 Å) and 3 Ca at 3.21 Å", "Sb2": "3 Cu at 2.56 Å and 6 Ca (3 at 3.28 and 3 at 3.29 Å)"}, "lowest_mixture_of_other_formulas": [{"formula": "CaCuSb", "space_group": "P6_3/mmc", "share_of_atoms": 0.545, "formation_energy_eV_per_atom": -0.791, "structure_is_from": "the Materials Project"}, {"formula": "CaZn2Sb2", "space_group": "P-3m1", "share_of_atoms": 0.455, "formation_energy_eV_per_atom": -0.567, "structure_is_from": "the Materials Project"}], "energy_above_that_mixture_meV_per_atom": -2}, "structure": {"cell": {"a": 4.439, "c": 15.671}, "sites": [["Ca", "1a", 0, 0, 0], ["Ca", "2c", 0, 0, 0.2624], ["Cu", "2d", "1/3", "2/3", 0.1343], ["Zn", "2d", "1/3", "2/3", 0.5634], ["Sb", "2d", "1/3", "2/3", 0.3856], ["Sb", "2d", "1/3", "2/3", 0.869]], "relaxed_in": "r²SCAN", "before_relaxation": {"source": "a calculated one from the Open Quantum Materials Database", "space_group": "P-3m1", "cell": {"a": 4.473, "c": 15.631}, "sites": [["Ca", "1a", 0, 0, 0], ["Ca", "2c", 0, 0, 0.2623], ["Cu", "2d", "1/3", "2/3", 0.1355], ["Zn", "2d", "1/3", "2/3", 0.5642], ["Sb", "2d", "1/3", "2/3", 0.3843], ["Sb", "2d", "1/3", "2/3", 0.8694]]}}, "notes_on_the_results": {"notes": ["The states at the Fermi level are averaged over about 0.1 eV. The mesh of k-points doesn't resolve so few, so they and the Sommerfeld coefficient are only rough.", "The formation energy is relative to fcc Ca, fcc Cu, hcp Zn and rhombohedral Sb.", "No lower state came from starting with parallel spins.", "It has no gap, as the valence and conduction bands overlap, by at least 0.12 eV.", "With spin–orbit coupling it has no gap, as the valence and conduction bands overlap by at least 0.05 eV. Without it there is none, as they overlap by at least 0.12 eV. The two overlaps come from different k-points, so a change in them needn't all be the coupling's.", "Its bands, in r²SCAN, touch or overlap only slightly, and that functional can close a real gap."]}, "run_times": {"relaxation_and_ground_state": ["The learned potential PET-MAD, first guess at the structure, which DFT may not use (11 atoms): 21 s on 4 vCPUs (AMD EPYC).", "r²SCAN single point, 5 runs (11 atoms): from 8 s (144 k-points, light settings) to 26 s (450 k-points) on 4 vCPUs (AMD EPYC), summing to 77 s.", "r²SCAN relaxation (11 atoms, 225 k-points, 4 steps): 12 s on 16 vCPUs (AMD EPYC).", "r²SCAN single point with band energies, 2 runs (11 atoms, 225 k-points): 15 s (bands at 115 k-points) and 36 s (bands at 387 k-points) on 16 vCPUs (AMD EPYC).", "r²SCAN single point with band energies (11 atoms, 225 k-points, bands at 17 k-points): 19 s on 4 vCPUs (AMD EPYC).", "r²SCAN single point with density of states (11 atoms, 98 k-points, 784-point k-mesh for the density of states): 11 s on 16 vCPUs (AMD EPYC).", "r²SCAN+SOC single point with density of states (11 atoms, 98 k-points, 784-point k-mesh for the density of states): 1.8 min on 16 vCPUs (AMD EPYC).", "r²SCAN+SOC single point with band energies, 2 runs (11 atoms, 98 k-points): 12 s (bands at 6 k-points) and 16 s (with a search for the band edges over many further k-points) on 16 vCPUs (AMD EPYC).", "Together these used 63 vCPU-minutes."]}}